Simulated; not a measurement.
{"series": "Rh through sheets with O in place of one chalcogen of the upper face", "what_changes": "the sheet", "about": "These values are gathered from the members' own records, and the series may have further members that aren't given here. A pair of members is compared in the methods that have both. The methods disagree on it if two put it in opposite orders, each by more than any stated margin, and it's otherwise too close to tell if one is within that margin. Signs are counted likewise. A percentage is null where the mean size is within the margin. Agreement between methods doesn't show that they're right.", "quantities": [{"quantity": "the barrier for one neutral atom to pass through, from where it lands on the upper face (0 where it falls into the opening; a low one can hide a deep trap, as it leaves out the energy to get away), in eV", "methods_and_checks": ["Plane-wave PAW DFT in our DFT code, on a neutral, free-standing sheet. r²SCAN+rVV10 (in TaS₂ and NbS₂, rev-vdW-DF2) relaxed the minima and paths, which the learned potential PET-MAD-S 1.6 proposed, and the other functionals are single points at its structures. The barriers are unchecked, as we found no measured one for a metal's passage through a known opening. Against related measurements, mostly on supported sheets or bulk crystals, r²SCAN+rVV10 missed two of our marks. Taking a top under the free atom's energy plus 0.3 eV as passable, it gave 4 of 5 reported outcomes (3 of them inferred with DFT's help), but not the only one that was blocked, Au at bilayer silica. For K on graphene it gave a binding 46% (0.46 eV) stronger, and a height just over 7% lower, than those on graphite, against marks of 25% and 7%. It met our marks on 6 bond lengths in graphene's holes (1.2% off on average; 4 are EXAFS fits of N-doped carbon powders) and on adatoms' sites and magnetism (5 of 6 right, but not Co's site). The search can miss a lower path or minimum. A second one, with other random starts and twice the effort, moved 5 of 58 random cases' barriers by over 0.1 eV: one down by 0.4 eV (53%), and four up by 8 to 14%. Another learned potential led DFT to a barrier over 0.1 eV lower in 2 of 27 (by 4 to 5%), and to such a deeper minimum in 1 of 28 (by 7% of its binding). Cells about twice as large moved 10 barriers by 0.05 eV on average (1.5% of their mean, but 45% of the smallest), and their binding energies by up to 7%, though the cases that depend most on the k-mesh weren't among them. In 4 cases VASP, on the same structures, differed by up to 0.02 eV in the barrier (at most 8%) and up to 0.13 eV in the binding energy (29% of that one)."], "members": [{"member": "monolayer 1H-MoSe₂", "r²SCAN+rVV10": 1.69, "HSE06+rVV10": 1.62, "rev-vdW-DF2": 1.57, "RPBE": 1.91}, {"member": "monolayer 1H-MoS₂", "r²SCAN+rVV10": 3.5, "HSE06+rVV10": 3.36, "rev-vdW-DF2": 3.32, "RPBE": 3.66}, {"member": "monolayer 1H-MoTe₂", "note": "From above the atom can stop at a height of 2.0 Å, but a way that never rises more than 0.1 eV above that leads on to a minimum that is 0.39 eV lower, in r²SCAN+rVV10 on the coarser k-mesh. So that minimum is taken as the landing. A trap lies on the path, out of which the atom has to climb about 1.3 eV in r²SCAN+rVV10, more than the barrier from above. On the way from below the atom meets a trap, out of which it has to climb about 1.0 eV in r²SCAN+rVV10, more than the barrier from that side.", "r²SCAN+rVV10": 0.89, "HSE06+rVV10": 1.01, "rev-vdW-DF2": 0.88, "RPBE": 0.67}, {"member": "monolayer 1H-TaS₂", "note": "From above the atom can stop at a height of 1.9 Å, but a way that never rises more than 0.1 eV above that leads on to a minimum that is 0.26 eV lower, in rev-vdW-DF2 on the coarser k-mesh. So that minimum is taken as the landing.", "rev-vdW-DF2": 2.27, "r²SCAN+rVV10": 2.36, "RPBE": 2.4}, {"member": "monolayer 1H-WS₂", "r²SCAN+rVV10": 4.48, "HSE06+rVV10": 4.4, "rev-vdW-DF2": 4.39, "RPBE": 4.87}], "agreement": {"margin": 0.1, "all methods": {"on_each_member's_sign": {"agree": 5, "disagree": 0}, "on_each_pair's_order": {"agree": 10, "disagree": 0}}, "rev-vdW-DF2 against r²SCAN+rVV10": {"on_each_member's_sign": {"agree": 5, "disagree": 0}, "on_each_pair's_order": {"agree": 10, "disagree": 0}, "mean_difference": -0.098, "mean_absolute_difference_as_percent_of_the_mean_size": 3.8, "mean_absolute_difference_in_changes_between_members_as_percent_of_their_mean_size": 4.1}, "RPBE against r²SCAN+rVV10": {"on_each_member's_sign": {"agree": 5, "disagree": 0}, "on_each_pair's_order": {"agree": 10, "disagree": 0}, "mean_difference": 0.118, "mean_absolute_difference_as_percent_of_the_mean_size": 8.0, "mean_absolute_difference_in_changes_between_members_as_percent_of_their_mean_size": 15.6}, "HSE06+rVV10 against r²SCAN+rVV10": {"on_each_member's_sign": {"agree": 4, "disagree": 0}, "on_each_pair's_order": {"agree": 6, "disagree": 0}, "mean_difference": -0.0425, "mean_absolute_difference_as_percent_of_the_mean_size": 3.9, "mean_absolute_difference_in_changes_between_members_as_percent_of_their_mean_size": 6.3}}}, {"quantity": "the atom's binding energy in the deepest minimum that was found at the opening with the sheet's atoms in their places, from the free atom (positive where it binds), in eV", "methods_and_checks": ["Plane-wave PAW DFT in our DFT code, on a neutral, free-standing sheet. r²SCAN+rVV10 (in TaS₂ and NbS₂, rev-vdW-DF2) relaxed the minima and paths, which the learned potential PET-MAD-S 1.6 proposed, and the other functionals are single points at its structures. The barriers are unchecked, as we found no measured one for a metal's passage through a known opening. Against related measurements, mostly on supported sheets or bulk crystals, r²SCAN+rVV10 missed two of our marks. Taking a top under the free atom's energy plus 0.3 eV as passable, it gave 4 of 5 reported outcomes (3 of them inferred with DFT's help), but not the only one that was blocked, Au at bilayer silica. For K on graphene it gave a binding 46% (0.46 eV) stronger, and a height just over 7% lower, than those on graphite, against marks of 25% and 7%. It met our marks on 6 bond lengths in graphene's holes (1.2% off on average; 4 are EXAFS fits of N-doped carbon powders) and on adatoms' sites and magnetism (5 of 6 right, but not Co's site). The search can miss a lower path or minimum. A second one, with other random starts and twice the effort, moved 5 of 58 random cases' barriers by over 0.1 eV: one down by 0.4 eV (53%), and four up by 8 to 14%. Another learned potential led DFT to a barrier over 0.1 eV lower in 2 of 27 (by 4 to 5%), and to such a deeper minimum in 1 of 28 (by 7% of its binding). Cells about twice as large moved 10 barriers by 0.05 eV on average (1.5% of their mean, but 45% of the smallest), and their binding energies by up to 7%, though the cases that depend most on the k-mesh weren't among them. In 4 cases VASP, on the same structures, differed by up to 0.02 eV in the barrier (at most 8%) and up to 0.13 eV in the binding energy (29% of that one)."], "members": [{"member": "monolayer 1H-MoSe₂", "r²SCAN+rVV10": 2.73, "HSE06+rVV10": 2.42, "rev-vdW-DF2": 3.05, "RPBE": 2.17}, {"member": "monolayer 1H-MoS₂", "r²SCAN+rVV10": 2.99, "HSE06+rVV10": 2.62, "rev-vdW-DF2": 3.3, "RPBE": 2.38}, {"member": "monolayer 1H-MoTe₂", "r²SCAN+rVV10": 3.75, "HSE06+rVV10": 3.8, "rev-vdW-DF2": 3.97, "RPBE": 2.66}, {"member": "monolayer 1H-TaS₂", "rev-vdW-DF2": 5.57, "r²SCAN+rVV10": 5.14, "RPBE": 4.43}, {"member": "monolayer 1H-WS₂", "r²SCAN+rVV10": 2.68, "HSE06+rVV10": 2.38, "rev-vdW-DF2": 2.99, "RPBE": 2.06}], "agreement": {"margin": 0.1, "all methods": {"on_each_member's_sign": {"agree": 5, "disagree": 0}, "on_each_pair's_order": {"agree": 9, "disagree": 0, "too_close_to_tell": 1}}, "rev-vdW-DF2 against r²SCAN+rVV10": {"on_each_member's_sign": {"agree": 5, "disagree": 0}, "on_each_pair's_order": {"agree": 9, "disagree": 0, "too_close_to_tell": 1}, "mean_difference": 0.318, "mean_absolute_difference_as_percent_of_the_mean_size": 9.2, "mean_absolute_difference_in_changes_between_members_as_percent_of_their_mean_size": 7.2}, "RPBE against r²SCAN+rVV10": {"on_each_member's_sign": {"agree": 5, "disagree": 0}, "on_each_pair's_order": {"agree": 9, "disagree": 0, "too_close_to_tell": 1}, "mean_difference": -0.718, "mean_absolute_difference_as_percent_of_the_mean_size": 20.8, "mean_absolute_difference_in_changes_between_members_as_percent_of_their_mean_size": 19.5}, "HSE06+rVV10 against r²SCAN+rVV10": {"on_each_member's_sign": {"agree": 4, "disagree": 0}, "on_each_pair's_order": {"agree": 5, "disagree": 0, "too_close_to_tell": 1}, "mean_difference": -0.233, "mean_absolute_difference_as_percent_of_the_mean_size": 8.5, "mean_absolute_difference_in_changes_between_members_as_percent_of_their_mean_size": 36.6}}}]}